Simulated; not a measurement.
{"fragment": "Si2H6", "formula": "Si2H6", "face": "CsCl-type RuSi(110)", "about": "Part of a network of reactions for the thermal atomic layer deposition of RuSi on itself. The slab was cut from the crystal at rev-vdW-DF2's lattice (a = 2.931 Å), and is 6.3 Å thick, with its lowest 50% of atoms held and Ru and Si outermost. In rev-vdW-DF2 it had the lowest surface energy of 8 endings of 5 low-index faces that aren't polar, each in its smallest cell, at chemical potentials midway between those of the film's equilibria with its two neighbouring solids. In rev-vdW-DF2's tests of this slab with Cl, CO and an adatom, a finer k-mesh than the energies' moved an energy of adsorption by up to 0.03 eV (1.5%), a wider cell (where the site was the same) by 0.02 eV (1.1%), and more held layers by 0.04 eV (2.2%), where the percentages are of those energies' mean size. The film is taken to be this form of the crystal, though it may grow in another, or be amorphous.", "method": "Plane-wave PAW DFT. rev-vdW-DF2 made the structures and vibrations, from starts that learned potentials proposed, and r²SCAN+rVV10, optB88-vdW and RPBE are single points on those structures. optB88-vdW is close kin to rev-vdW-DF2, so their agreement shows little, and RPBE has no dispersion, so it binds large fragments too weakly. A star marks what is adsorbed. Each fragment is alone in its cell on a clean face, where a film that grows is crowded and rough. Energies are electronic, with no zero-point energy unless they say so. The slab is Ru32Si32, with its lowest 32 atoms held, in a cell of 0.97 nm² by 22.5 Å, with a dipole correction. Its k-mesh is 2×2 shifted for structures and 3×3 for energies, which are extrapolated from a Gaussian smearing of 0.2 eV. Each energy had a search for lower electronic states. rev-vdW-DF2's also tested for a magnet, and the other methods have spin only where it found one. Free molecules and solids were relaxed in rev-vdW-DF2 too, in cells and meshes of their own, and each method has one cutoff for them and the slab. Atoms count as bonded within 1.22 times the sum of their covalent radii plus 0.1 Å, and hollows of different stacking aren't told apart. Wavenumbers are with the slab held still, so by the reduced mass the stretch of a bond to one of its atoms is too low, by up to about half where that atom is much the lighter.", "search": "The learned potential PET-MAD relaxed 40 starts, which were made by bringing the free molecule down onto the face, and as that could put its centre on the slab, 24 more that were docked. It then tried 16 changes to the lowest. Another learned potential relaxed 96 more starts. DFT relaxed 2 of the proposed structures.", "known_errors": ["Against 9 binding energies of H, O and small molecules on Ru, Rh and Ir, derived from measurements, the mean absolute error was 0.33 eV (29% of the mean size) in rev-vdW-DF2, 0.49 (43%) in r²SCAN+rVV10, 0.33 (29%) in optB88-vdW and 0.29 (25%) in RPBE. In rev-vdW-DF2, all of them were too strong. RPBE's error is mostly that of NH₃ and two alkanes, which it binds too weakly or not at all. In rev-vdW-DF2, 7 differences between them of over 0.2 eV (0.61 on average) were 25% off, and 100% had the right sign. So rev-vdW-DF2 missed our pass mark (0.2 eV and 25%, with differences under 50% off and 85% right in sign). Trends between faces are barely tested. No measured case had a halogen, a precursor or a large ligand, or was on Mo or a compound.", "A random 75 early fragments were searched again, about three times as hard and from another seed. In rev-vdW-DF2 that found a state over 0.1 eV lower (3% of a mean formation energy) in 6 of them, by at most 0.8 eV. The larger ones among them had had about 50 to 65 starts on PET-MAD, where later ones have 112."], "first_starts_that_became_something_else_on_PET-MAD": {"SiH3SiH2* + H*": 18, "SiH2SiH2* + 2 H*": 14}, "in_rev-vdW-DF2": {"bonded": "Si to 2 Ru (×2); H to 1 Ru (×2)", "bonds_to_the_slab_Å": {"Si1–Ru(s)": [2.43, 2.52], "H3–Ru(s)": [1.72], "Si5–Ru(s)": [2.43, 2.52], "H7–Ru(s)": [1.72]}, "own_bonds_Å": {"Si1–H2": 1.5, "Si1–H3": 1.74, "Si1–H4": 1.5, "Si1–Si5": 2.88, "Si5–H6": 1.5, "Si5–H7": 1.74, "Si5–H8": 1.5}, "bader_charge_e": 0.3, "bader_charges_e": {"Si1": 1.85, "H2": -0.64, "H3": -0.42, "H4": -0.64, "Si5": 1.85, "H6": -0.64, "H7": -0.42, "H8": -0.64}, "work_function_eV": {"clean": 5.14, "with_it": 4.97}, "d_band_centre_of_the_bonded_atoms_when_clean_eV": -1.33, "largest_move_of_a_slab_atom_Å": 0.21, "wavenumbers_cm-1": "84 107 175 241 302 303 354 360 520 523 643 654 655 659 927 946 1054 1057 1609 1610 2104 2108 2111 2116", "poses_and_their_eV_above_it_on_the_structures_mesh": [["Si to 2 Ru (×2); H to 1 Ru (×2)", 0.0], ["Si to 2 Ru and 1 Si (×2); H to 1 Ru (×4)", 0.59]], "structure_Å": "Si1 0.00 0.00 2.02; H2 -0.96 0.72 2.91; H3 0.99 1.39 1.69; H4 1.00 -0.67 2.92; Si5 -1.66 -2.36 2.02; H6 -0.69 -3.08 2.91; H7 -2.64 -3.75 1.69; H8 -2.66 -1.69 2.92; Ru(s) 0.86 1.20 -0.02; Ru(s) -0.83 -1.18 0.07; Ru(s) -2.51 -3.57 -0.02"}, "run_times": ["a search for a fragment's poses with the learned potential PET-MAD (72 atoms): 243 s on 16 vCPUs (AMD EPYC).", "relaxations with a learned potential, and not DFT (72 atoms): 18 s on one shared H100.", "rev-vdW-DF2 relaxation of a slab, 3 runs (64 to 72 atoms): 22 to 62 s each on 16 vCPUs (AMD EPYC).", "rev-vdW-DF2 single point on a slab, with a search for lower electronic states, 3 runs (64 to 72 atoms): 13 to 232 s each on 16 vCPUs (AMD EPYC).", "r²SCAN+rVV10 single point on a slab, with a search for lower electronic states, 2 runs (64 to 72 atoms): 57 to 109 s each on 16 vCPUs (AMD EPYC).", "optB88-vdW single point on a slab, with a search for lower electronic states, 2 runs (64 to 72 atoms): 25 to 49 s each on 16 vCPUs (AMD EPYC).", "RPBE single point on a slab, with a search for lower electronic states, 2 runs (64 to 72 atoms): 15 to 30 s each on 16 vCPUs (AMD EPYC).", "rev-vdW-DF2 force constants of an adsorbate by finite differences in the DFT code, 2 runs (72 atoms): 270 to 326 s each on 16 vCPUs (AMD EPYC, Intel Xeon)."]}